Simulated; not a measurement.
{"formula": "Ge(TeO3)2", "space_group": "P2_1/c", "property": "Seebeck coefficient against doping and temperature", "of": {"carriers": "electrons"}, "method": {"name": "Boltzmann equation at a constant relaxation time, on HSE06's bands with spin–orbit coupling, as our own script fitted them to its levels and r²SCAN's", "program": "The DFT code and BoltzTraP2 26.3.1"}, "notes": ["BoltzTraP2 interpolated the bands from 240 k-points that symmetry leaves distinct, and misses further points near the edges by about 2 meV.", "Each mass is that of one parabolic band with as many electrons and the same conductivity or Seebeck coefficient.", "The values without an axis are for grains of all orientations side by side. In so low a symmetry the axes are the conductivity's principal ones, which are found anew at each doping and temperature.", "While one sign of carrier conducts, the coefficient depends on how the relaxation time changes with energy, and not on its length. The second set of values has scattering in proportion to the density of states, which in doped crystals missed measurements by more, nearly always falling short, and sometimes had the wrong sign.", "The highest power factor is sought among the dopings of 10¹⁷ to 10²¹ per cm³ that give the coefficient the carriers' own sign, and leave the Fermi level within 0.5 eV of the gap.", "Doping only moves the Fermi level in the static crystal's bands, which is crude at 10²¹ per cm³. Phonon drag and polarons are left out, and whether the crystal can be so doped or so heated isn't calculated.", "The remaining notes are on the crystal's structure and ground state.", "The gap in r²SCAN is typically 20 to 30% too narrow, by our tests."], "caution": "Some of these results are doubtful; see the notes after them.", "values": {"net_doping_per_cm3": [1e+18, 1e+19, 1e+20, 1e+21], "seebeck_coefficient_microvolt_per_K": {"300 K": [-688, -490, -294, -106], "600 K": [-748, -550, -352, -154], "900 K": [-779, -580, -382, -183]}, "seebeck_coefficient_with_scattering_by_density_of_states_microvolt_per_K": {"300 K": [-607, -411, -230, -94], "600 K": [-718, -520, -324, -140], "900 K": [-762, -564, -366, -173]}, "seebeck_coefficient_by_axis_microvolt_per_K": {"best conducting": {"300 K": [-696, -498, -301, -110], "600 K": [-750, -551, -352, -152], "900 K": [-774, -576, -377, -176]}, "second": {"300 K": [-668, -470, -275, -90], "600 K": [-740, -542, -344, -153], "900 K": [-783, -585, -387, -193]}, "third": {"300 K": [-659, -461, -269, -100], "600 K": [-757, -558, -362, -180], "900 K": [-815, -616, -419, -230]}}, "conductivity_over_relaxation_time_1e18_per_ohm_m_s": {"300 K": [0.016, 0.16, 1.6, 14], "600 K": [0.013, 0.13, 1.3, 12], "900 K": [0.011, 0.11, 1.1, 10]}, "conductivity_over_relaxation_time_by_axis_1e18_per_ohm_m_s": {"best conducting": {"300 K": [0.035, 0.35, 3.5, 33], "600 K": [0.03, 0.3, 3.0, 28], "900 K": [0.025, 0.25, 2.5, 23]}, "second": {"300 K": [0.0089, 0.089, 0.86, 6.7], "600 K": [0.0065, 0.065, 0.64, 5.5], "900 K": [0.0055, 0.054, 0.54, 5.0]}, "third": {"300 K": [0.0042, 0.042, 0.4, 3.0], "600 K": [0.0031, 0.031, 0.31, 2.8], "900 K": [0.0029, 0.029, 0.29, 2.9]}}, "fermi_level_above_the_conduction_band_bottom_eV": {"300 K": [-0.13, -0.07, -0.01, 0.07], "600 K": [-0.33, -0.21, -0.09, 0.05], "900 K": [-0.55, -0.37, -0.19, 0.01]}, "conductivity_mass_in_electron_masses": {"300 K": [1.7, 1.7, 1.8, 2.0], "600 K": [2.1, 2.1, 2.1, 2.3], "900 K": [2.5, 2.5, 2.5, 2.7]}, "seebeck_mass_in_electron_masses": {"300 K": [4.5, 4.5, 4.5, 3.9], "600 K": [3.6, 3.6, 3.6, 3.2], "900 K": [3.0, 3.0, 3.0, 2.8]}, "highest_power_factor_over_relaxation_time_1e10_W_per_m_K2_s": {"300 K": 20, "600 K": 30, "900 K": 35}, "doping_at_that_power_factor_per_cm3": {"300 K": 4e+20, "600 K": 7e+20, "900 K": 1e+21}, "seebeck_coefficient_at_that_power_factor_microvolt_per_K": {"300 K": -171, "600 K": -184, "900 K": -187}, "gap_of_these_bands_eV": 5.3}, "structure": {"cell": {"a": 5.249, "b": 7.129, "c": 8.955, "beta": 124.51}, "sites": [["Ge", "2a", 0, 0, 0], ["Te", "4e", 0.3, 0.1565, 0.7804], ["O", "4e", 0.1867, 0.0877, 0.2383], ["O", "4e", 0.2742, 0.7076, 0.588], ["O", "4e", 0.2882, 0.1477, 0.9887]], "relaxed_in": "r²SCAN", "starting_structure": "a measured one from the Crystallography Open Database"}, "ground_state": {"method": "r²SCAN", "program": "dft", "energy_above_hull_meV_per_atom": 0, "magnetic_order": "none"}, "notes_on_the_results": {"notes": ["The bands are r²SCAN's, corrected by a fit to HSE06's own levels at 51 k-points. Near the edges the fit misses a point that is left out of it by about 12 meV, on average.", "The bands have a gap of 5.30 eV, against a gap of 4.39 eV in r²SCAN with spin–orbit coupling.", "Within 0.3 eV of their bottom, the conduction bands have minima at the zone-boundary point k = (0.5, 0, 0) (one valley) and at a point near k = (0.19, 0, −0.03) (2 valleys, 0.02 eV higher). Here k is in the reciprocal axes of the conventional cell. Near the valence band's top the fit misses one of HSE06's own levels by 36 meV. Valleys with a barrier of under 15 meV between them count as one."], "on_the_method": {"known_error": "In our only tests with gaps over 1 eV in r²SCAN, on three oxides and TiCoSb, whose gaps reach 2.2 eV, it fell short of all 14 measured coefficients, typically by a third."}}, "run_times": {"this_property": ["r²SCAN+SOC single point with band energies, 7 runs (18 atoms, 36 k-points): from 12 s (bands at 4 k-points) to 61 s (bands at 81 k-points) on 16 vCPUs (AMD EPYC), summing to 3.4 min.", "Gaussian-process model of a hybrid's correction to the bands, 4 runs: 2 to 3 s each on 4 vCPUs (Intel Xeon), summing to 9 s.", "HSE06+SOC single point with band energies, 4 runs (18 atoms, 16 k-points, light settings): from 91 s (bands at 9 k-points) to 1.9 min (bands at 12 k-points) on 32 vCPUs (AMD EPYC), summing to 6.9 min.", "BoltzTraP2, band interpolation and Boltzmann transport (18 atoms, 15 bands, 240 irreducible k-points): 5 s on 4 vCPUs (Intel Xeon).", "BoltzTraP2, band interpolation and search for valleys (18 atoms, 15 bands, 240 irreducible k-points): 2 s on 4 vCPUs (Intel Xeon).", "Together these used 4.6 vCPU-hours."]}}